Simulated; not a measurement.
{"formula": "C24H28LiN8S4Sm", "space_group": "I-4", "property": "electric field gradients and quadrupole couplings", "method": {"name": "r²SCAN+rVV10", "program": "our DFT code", "known_error": "In our tests on 74 crystals, 83 quadrupole couplings of various elements lay typically 10% from the measured ones, and within 25% four times in five, though small ones can be far off."}, "notes": ["The gradients are for atoms at rest. Vzz is the tensor's principal value of largest size. A coupling is the size of eQVzz/h, for the isotope's tabulated quadrupole moment Q (Stone, IAEA, INDC(NDS)-0833, 2021). A site's number counts its element's sites in the structure's order.", "Our tests had no ²H, and no ¹⁴N in a molecule. Where water or a CH₃, NH₃ or NH₄ group turns, a measured coupling is an average, and can be far smaller.", "Any hyperfine field from the 4f moments of Sm is left out.", "The remaining notes are on the crystal's structure and ground state.", "Sm is calculated as trivalent, with its 4f electrons held in the core, so their moment and levels are left out. Its PAW file is pslibrary's, regenerated with an added f projector that was set by agreement with VASP.", "Sm's empty 4f level may really lie below the conduction band, and narrow the gap.", "The gap in r²SCAN+rVV10 is usually too narrow, unless a real 4f level lies inside it."], "caution": "The crystal's structure or ground state is in some doubt; see the notes after the results.", "structure": {"cell": {"a": 10.582, "c": 12.701}, "sites": [["Li", "2a", 0, 0, 0], ["Sm", "2c", 0, 0.5, 0.25], ["C", "8g", 0.0296, 0.1517, 0.798], ["C", "8g", 0.0648, 0.1604, 0.6929], ["C", "8g", 0.099, 0.807, 0.8303], ["C", "8g", 0.081, 0.7717, 0.1603], ["C", "8g", 0.1103, 0.7793, 0.4492], ["C", "8g", 0.1166, 0.8169, 0.3366], ["N", "8g", 0.0794, 0.734, 0.2628], ["N", "8g", 0.1089, 0.1068, 0.8717], ["H", "8g", -0.001, 0.1954, 0.6348], ["H", "8g", 0.0233, 0.7269, 0.4643], ["H", "8g", 0.0994, 0.7043, 0.8399], ["H", "8g", 0.1275, 0.8465, 0.9057], ["H", "8g", 0.1685, 0.8309, 0.77], ["H", "8g", 0.1163, 0.8626, 0.4994], ["H", "8g", 0.1883, 0.7161, 0.4695], ["S", "8g", 0.0449, 0.6561, 0.0704]], "relaxed_in": "r²SCAN+rVV10", "starting_structure": "a measured one from the Crystallography Open Database"}, "values": {"sites": {"Li": {"Vzz_1e21_V_per_m2": -0.052, "asymmetry": 0.0, "isotope": "7Li", "quadrupole_coupling_size_MHz": 0.05, "highest_NQR_line_MHz": 0.025}, "Sm": {"Vzz_1e21_V_per_m2": null}, "C1": {"Vzz_1e21_V_per_m2": 4.13, "asymmetry": 0.46}, "C2": {"Vzz_1e21_V_per_m2": 1.53, "asymmetry": 0.29}, "C3": {"Vzz_1e21_V_per_m2": 0.76, "asymmetry": 0.46}, "C4": {"Vzz_1e21_V_per_m2": 2.64, "asymmetry": 0.35}, "C5": {"Vzz_1e21_V_per_m2": 0.92, "asymmetry": 0.12}, "C6": {"Vzz_1e21_V_per_m2": 4.0, "asymmetry": 0.53}, "N1": {"Vzz_1e21_V_per_m2": -6.29, "asymmetry": 0.34, "Vzz_axis": "at 57° to its shortest bond (to C)", "isotope": "14N", "quadrupole_coupling_size_MHz": 3.11, "highest_NQR_line_MHz": 2.6}, "N2": {"Vzz_1e21_V_per_m2": -7.11, "asymmetry": 0.19, "Vzz_axis": "at 57° to its shortest bond (to C)", "isotope": "14N", "quadrupole_coupling_size_MHz": 3.51, "highest_NQR_line_MHz": 2.8}, "H1": {"Vzz_1e21_V_per_m2": 2.95, "asymmetry": 0.09, "isotope": "2H", "quadrupole_coupling_size_MHz": 0.204, "highest_NQR_line_MHz": 0.157}, "H2": {"Vzz_1e21_V_per_m2": 2.69, "asymmetry": 0.04, "isotope": "2H", "quadrupole_coupling_size_MHz": 0.186, "highest_NQR_line_MHz": 0.141}, "H3": {"Vzz_1e21_V_per_m2": 2.78, "asymmetry": 0.04, "isotope": "2H", "quadrupole_coupling_size_MHz": 0.192, "highest_NQR_line_MHz": 0.146}, "H4": {"Vzz_1e21_V_per_m2": 2.8, "asymmetry": 0.07, "isotope": "2H", "quadrupole_coupling_size_MHz": 0.194, "highest_NQR_line_MHz": 0.149}, "H5": {"Vzz_1e21_V_per_m2": 2.79, "asymmetry": 0.04, "isotope": "2H", "quadrupole_coupling_size_MHz": 0.193, "highest_NQR_line_MHz": 0.146}, "H6": {"Vzz_1e21_V_per_m2": 2.83, "asymmetry": 0.06, "isotope": "2H", "quadrupole_coupling_size_MHz": 0.195, "highest_NQR_line_MHz": 0.149}, "H7": {"Vzz_1e21_V_per_m2": 2.75, "asymmetry": 0.05, "isotope": "2H", "quadrupole_coupling_size_MHz": 0.19, "highest_NQR_line_MHz": 0.145}, "S": {"Vzz_1e21_V_per_m2": 19.0, "asymmetry": 0.41, "isotope": "33S", "quadrupole_coupling_size_MHz": 31.8, "highest_NQR_line_MHz": 16.4}}}, "ground_state": {"method": "r²SCAN+rVV10", "program": "our DFT code", "energy_above_hull_meV_per_atom": 163, "magnetic_order_without_4f_moments": "none"}, "notes_on_the_results": {"notes": ["In 10²¹ V/m², Vzz comes out as −5.83 (asymmetry 0.00) at Sm. That isn't given as a value, since the 4f electrons are frozen as a round shell, which leaves out their own gradient.", "By Löwdin's projections, N1's p orbital along the axis of Vzz holds 1.54 electrons, and the two across it 1.22 each on average; N2's p orbital along the axis of Vzz holds 1.59 electrons, and the two across it 1.20 each on average. These counts move charge from anions to cations, so they compare only between sites with like neighbours, and to about 0.03 electron. In our tests such counts followed large changes of a gradient, but not always those of about 10%.", "The remaining notes are on the crystal's structure and ground state.", "The crystal's relaxation moved far from the starting structure.", "Its volume ends 12% smaller and its cell's c ends 8% shorter than in the measured structure from which it began, which is beyond the usual error.", "The crystal's strongest bonds, judged by their lengths, formed separate groups or atoms before its relaxation, and now form a three-dimensional network."]}, "run_times": {"this_property": ["Our DFT code, r²SCAN+rVV10 single point with electric field gradients (66 atoms, 4×4×4 k-mesh): 30 s on 16 vCPUs (AMD EPYC).", "Our DFT code, r²SCAN+rVV10 single point (66 atoms, 4×4×4 k-mesh): 35 s on 16 vCPUs (AMD EPYC).", "Together these used 17 vCPU-minutes."]}}